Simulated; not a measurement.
{"formula": "Ni17O4(AsO6)2(AsO4)4", "space_group": "P2/m", "property": "relaxed structure and formation energy", "method": {"name": "r²SCAN+U (U = 2.4 eV on Ni)", "program": "dft", "known_error": "On oxides and halides with a U in our tests, it missed measured formation enthalpies by 0.03 eV per atom and volumes by 1% on average. Its competing phases and elements may have used any of our builds. Put on one zero, their energies agreed within 0.13 meV per atom in nine of ten, but about one magnetic run in fifty ended in another state."}, "notes": ["A learned potential took the relaxation's first steps, and DFT finished it. No distortion of lower symmetry was looked for, except any that an order of spins or orbitals brings, so the crystal may be unstable against one.", "The hull is built from a list of measured and predicted phases of these elements, in the same method. Most of those were relaxed by a learned potential and then loosely by DFT, which in a few left the potential's cell as it was.", "The energies of the metals with a U, and of O₂, F₂ and Cl₂, each have a shift that is fitted to measured formation enthalpies.", "A label such as Ni1 counts that element's sites, in the structure's order.", "The formation energy is relative to Ni's fitted energy, black As (not its usual form) and O₂'s fitted energy.", "The relaxed crystal is itself among the listed phases, one from the Materials Project.", "In our tests on oxides of divalent Mn or Ni, the gap in r²SCAN with a U was mostly too narrow, by up to 1.8 eV.", "r²SCAN+U can choose the wrong magnetic order, or give one to a crystal that really has none."], "values": {"formation_energy_eV_per_atom": -1.369, "energy_above_hull_meV_per_atom": 0, "band_gap_eV": 2.63, "density_g_per_cm3": 5.76, "volume_Å3_per_atom": 10.27, "magnetic_order": "antiferromagnetic", "kind_of_order_is_decided_in_this_method": true, "net_moment_μB_per_formula_unit": 0.0, "dimensions_of_bonding": 3, "is_polar": false, "nearest_neighbours_Å": {"As–O": 1.68, "Ni–O": 1.98}, "neighbours": {"Ni1 and Ni4": "6 O at 2.05 to 2.18 Å [NiO₆ octahedron, angles 75 to 106°]", "Ni2, Ni3, Ni5 and Ni6": "6 O at 1.98 to 2.16 Å [NiO₆ octahedron, angles 75 to 103°]", "As1 and As2": "6 O at 1.84 to 1.86 Å [AsO₆ octahedron]", "As3 and As4": "4 O at 1.68 to 1.74 Å [AsO₄ tetrahedron, angles 106 to 113°]", "O1, O5 and O9": "1 As at 1.84 to 1.86 Å and 4 Ni at 2.09 to 2.18 Å", "O2": "6 Ni at 2.08 to 2.16 Å", "O3, O7, O11 and O12": "1 As at 1.68 to 1.70 Å and 2 Ni at 2.02 to 2.07 Å", "O4, O8 and O10": "1 As at 1.73 to 1.84 Å and 3 Ni at 2.04 to 2.11 Å", "O6": "5 Ni (1 at 1.98, 2 at 2.05 and 2 at 2.07 Å)"}, "shortest_distances_of_other_pairs_Å": {"Ni–Ni": 2.88}, "lowest_mixture_of_other_formulas": [{"formula": "Ni3(AsO4)2", "space_group": "Cmce", "share_of_atoms": 0.709, "formation_energy_eV_per_atom": -1.414, "structure_is_from": "the Materials Project"}, {"formula": "NiO", "space_group": "Fm-3m", "share_of_atoms": 0.291, "formation_energy_eV_per_atom": -1.234, "structure_is_from": "the Materials Project"}], "energy_above_that_mixture_meV_per_atom": -7}, "structure": {"cell": {"a": 9.832, "b": 5.972, "c": 10.279, "beta": 110.58}, "sites": [["Ni", "1a", 0, 0, 0], ["Ni", "2m", 0.2607, 0, 0.7516], ["Ni", "2n", 0.2681, 0.5, 0.2559], ["Ni", "4o", 0.0002, 0.2566, 0.7424], ["Ni", "4o", 0.2563, 0.2562, 0.5042], ["Ni", "4o", 0.2641, 0.2486, 0.0047], ["As", "1b", 0, 0.5, 0], ["As", "1c", 0, 0, 0.5], ["As", "2m", 0.4255, 0, 0.3108], ["As", "2n", 0.4215, 0.5, 0.8081], ["O", "2m", 0.1148, 0, 0.3895], ["O", "2m", 0.1297, 0, 0.8782], ["O", "2m", 0.3704, 0, 0.1349], ["O", "2m", 0.3864, 0, 0.6277], ["O", "2n", 0.1156, 0.5, 0.8914], ["O", "2n", 0.1396, 0.5, 0.3677], ["O", "2n", 0.3714, 0.5, 0.6341], ["O", "2n", 0.389, 0.5, 0.1279], ["O", "4o", 0.1146, 0.2799, 0.1109], ["O", "4o", 0.118, 0.212, 0.6145], ["O", "4o", 0.3716, 0.2337, 0.3702], ["O", "4o", 0.371, 0.2647, 0.8695]], "relaxed_in": "r²SCAN+U (U = 2.4 eV on Ni)", "before_relaxation": {"source": "a calculated one from the Materials Project", "space_group": "P2/m", "cell": {"a": 9.928, "b": 6.027, "c": 10.371, "beta": 110.51}, "sites": [["Ni", "1a", 0, 0, 0], ["Ni", "2m", 0.2599, 0, 0.7511], ["Ni", "2n", 0.2659, 0.5, 0.255], ["Ni", "4o", 0.0007, 0.2578, 0.7418], ["Ni", "4o", 0.2563, 0.2565, 0.5045], ["Ni", "4o", 0.264, 0.2483, 0.0043], ["As", "1b", 0, 0.5, 0], ["As", "1c", 0, 0, 0.5], ["As", "2m", 0.4242, 0, 0.3101], ["As", "2n", 0.4215, 0.5, 0.8076], ["O", "2m", 0.115, 0, 0.3894], ["O", "2m", 0.1289, 0, 0.8782], ["O", "2m", 0.3704, 0, 0.133], ["O", "2m", 0.3865, 0, 0.6274], ["O", "2n", 0.116, 0.5, 0.8908], ["O", "2n", 0.1391, 0.5, 0.3675], ["O", "2n", 0.3718, 0.5, 0.6324], ["O", "2n", 0.388, 0.5, 0.1282], ["O", "4o", 0.1147, 0.2788, 0.1113], ["O", "4o", 0.1188, 0.2129, 0.6153], ["O", "4o", 0.3706, 0.2356, 0.3701], ["O", "4o", 0.3713, 0.2627, 0.8696]]}}, "notes_on_the_results": {"notes": ["Through its 6 O, each Ni shares edges with 5 to 8 Ni and 1 to 2 As, and corners with 1 to 6 Ni (Ni–O–Ni 164 to 179°) and 0 to 3 As. Through its 6 O, As1 shares edges with 12 Ni. Through its 6 O, As2 shares edges with 10 Ni. Through their 4 O, As3 and As4 each share corners with 9 Ni.", "Another structure of this formula, one from the Materials Project in space group P2_1/c, lies 4 meV per atom below the crystal, which counts as a tie, and has nearly the same volume.", "Occupations of the d shells' natural orbitals, out of 1 for each spin, with U = 2.4 eV on Ni: Ni1, majority 1.00 × 4, 0.99 and minority 1.00 × 2, 0.99, 0.17, 0.14; Ni2, majority 1.00 × 3, 0.99 × 2 and minority 1.00 × 3, 0.16, 0.14; Ni3, majority 1.00 × 3, 0.99 × 2 and minority 1.00 × 3, 0.17, 0.12; Ni4, majority 1.00 × 3, 0.99 × 2 and minority 1.00 × 2, 0.99, 0.16, 0.14. Other sites are left out.", "Whether the band gap is direct is left open, since the calculated cell, of 110 atoms, is nearly 4 copies of a smaller one, whose bands it folds together."]}, "run_times": {"relaxation_and_ground_state": ["The learned potential PET-OMat, first guess at the structure, which DFT may not use (55 atoms): 10 s on 4 vCPUs (Intel Xeon).", "r²SCAN+U single point, 2 runs (55 atoms, spin-polarised): 20 s (16 k-points) and 54 s (80 k-points) on 16 vCPUs (AMD EPYC).", "r²SCAN+U relaxation (55 atoms, 16 k-points, spin-polarised, 5 steps): 2.4 min on 16 vCPUs (Intel Xeon).", "r²SCAN+U single point, 71 runs: from 13 s (55 atoms, 16 k-points, light settings) to 1.9 min (110 atoms, 40 k-points, spin-polarised) on 16 vCPUs, summing to 34 min.", "r²SCAN+U relaxation, 2 runs (spin-polarised, 5 steps): 43 s (55 atoms, 16 k-points) and 76 s (110 atoms, 8 k-points) on 16 vCPUs (AMD EPYC).", "r²SCAN+U single point with band energies, 2 runs (110 atoms, 40 k-points, spin-polarised): 2.9 min (bands at 10 k-points) and 7.0 min (bands at 45 k-points) on 16 vCPUs.", "Together these used 13 vCPU-hours."]}}